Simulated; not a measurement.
{"formula": "LaPt2Al3", "space_group": "P6/mmm", "property": "optical response and colour of a metal", "method": {"name": "r²SCAN", "program": "dft", "known_error": "In our tests on 21 metals, its reflectance near 633 nm missed the measured one by 4 percentage points in the median, but by 19 to 28 in copper, TiN and AuAl₂, and in an earlier test by 38 in VN."}, "notes": ["The spectrum is that of independent particles, without local fields or spin–orbit coupling. The free electrons' damping isn't calculated, but taken as 0.1 eV. The transitions between bands are smeared by 0.1 eV, and their lifetimes, which would smooth peaks and dips, are left out.", "A reflectance is a flat surface's at normal incidence, and the colour is that of its mirror reflection in daylight. They and ε are means over polarisations. The film is free-standing and has that mean ε, and the sunlight is AM1.5G. The sphere is far smaller than the wavelength, and a value for a range is a mean over photon energy.", "r²SCAN misplaces the f levels of La, so the transitions from or to them are unreliable.", "The lowest plasmon is taken as the first energy at which ε₁ rises through zero with an ε₂ under 2, or under 5 if that zero is sharp. The strongest peak of energy loss can lie far higher. Over 8 eV ε₁ often grazes zero, so the plasmon can be many eV wide, and another zero could have counted. Its energy hasn't been tested against measurement."], "values": {"unscreened_plasma_energy_of_free_electrons_eV": 5.8, "least_unscreened_plasma_energy_over_polarisations_eV": 5.71, "polarisation_of_plasmon_and_onset": "none, as they are those of the mean ε", "lowest_plasmon_eV": 14.92, "interband_onset_eV": null, "reflectance_percent": {"450 nm": 49, "550 nm": 51, "633 nm": 57, "650 nm": 58}, "permittivity_at_633_nm": {"ε1": -5.3, "ε2": 14}, "interband_ε2": {"0.5 eV": 41, "0.75 eV": 17, "1 eV": 17, "1.25 eV": 17, "1.5 eV": 15, "2 eV": 13, "3 eV": 7.9, "5 eV": 8.5}, "plasmonic_quality_−ε1/ε2_at_633_nm": 0.39, "colour_CIELAB": {"L*": 77, "a*": 3, "b*": 3, "C*": 4}, "sunlight_absorbed_by_an_opaque_piece_percent": 38, "daylight_through_a_10_nm_film_percent": 33, "width_of_hyperbolic_range_eV": 0.0, "absorption_of_a_small_sphere_in_water_um2_per_um3": {"400 to 700 nm": 24, "700 to 1350 nm": 6.7}, "mean_interband_ε2_from_800_to_2500_nm": 19}, "structure": {"cell": {"a": 5.544, "c": 4.188}, "sites": [["La", "1a", 0, 0, 0], ["Pt", "2c", "1/3", "2/3", 0], ["Al", "3g", 0.5, 0, 0.5]], "relaxed_in": "r²SCAN", "starting_structure": "a calculated one from the Open Quantum Materials Database"}, "ground_state": {"method": "r²SCAN", "program": "dft", "energy_above_hull_meV_per_atom": 76, "magnetic_order": "none"}, "notes_on_the_results": {"notes": ["The free electrons' plasma energy is 5.80 eV (5.7 across c and 6.0 along c). The mean ε₁ first rises through zero at 3.20 eV, but with an ε₂ of 7.5 that is too damped to count as a plasmon. The lowest zero that is sharp, or has little loss, is the plasmon at 14.92 eV.", "Up to 8 eV, the mean ε₂ of the transitions between bands has a local peak of 9.2 at 4.6 eV. It is already over 1 at 0.3 eV, the lowest energy that is looked at, so no onset is given. A clear window, in which it stays under 1 just above the plasmon, is looked for only where the plasmon lies under 5 eV.", "At 633 nm, depending on the polarisation, it reflects 58% across c and 55% along c, a contrast of 3 points.", "Between 0.5 and 5 eV, a small sphere of it in water absorbs with its most prominent peak at 3.08 eV, where its cross-section for each volume is 39 μm² per μm³ and ε is −2.1 + 8.0i for the polarisation that absorbs most. By 5 eV that cross-section has risen further, to 50. The sphere's plasmon needs ε₁ near −3.5 and a small ε₂.", "From 6.91 eV to 7.83 eV, ε₁ is negative for one polarisation and positive for another, and that is the widest of several such stretches. But to count as hyperbolic it has to be larger in size than ε₂ in both, and no such range is 0.05 eV wide. Within that stretch it comes nearest at 7.64 eV, where ε is 1.0 + 5.5i across c and −1.9 + 3.0i along c.", "The remaining notes are on the crystal's structure and ground state.", "Another structure of this formula, one from Alexandria in space group C2/m, lies 56 meV per atom below the crystal."]}, "run_times": {"this_property": ["r²SCAN single point with independent-particle optics (6 atoms, 704 k-points, 85 bands, k·p interpolation between the k-points): 59 s on 4 vCPUs (Intel Xeon)."]}}